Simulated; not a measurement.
{"material": "amorphous Hf₅₅Al₄₅ oxynitride with 50% N", "nominal_atomic_percent": {"Al": 18.6, "Hf": 22.73, "N": 29.34, "O": 29.34}, "how_its_cells_were_made": "The learned potential PET-MAD-S 1.6 cooled 6 melts of about 100 atoms (starting temperature 4200 to 4400 K) at 92 to 97 K/ps, with its pressure corrected to DFT's, to 45% of their starting temperature, and then to 300 K in a few ps. VASP, in r²SCAN+rVV10 without spin, then relaxed each glass's atoms and volume at 0 K. Springs kept the hot anions from pairing. So fast a quench leaves more disorder than a real glass has, and the composition may really crystallise or unmix.", "cell": "Number 3 of 6. One cell's values scatter about the glass's.", "atoms_in_the_cell": {"Al": 19, "Hf": 22, "N": 29, "O": 29}, "structure": {"method": "A learned potential's quench, last relaxed in r²SCAN+rVV10 by our DFT code.", "cubic_cell_side_angstrom": 10.721, "positions_angstrom": {"Al": [[1.17, 9.09, 7.43], [1.72, 6.49, 4.01], [6.6, 6.99, 5.85], [4.64, 7.84, 4.38], [4.64, 4.15, 2.81], [5.49, 10.13, 6.66], [3.91, 2.52, 0.33], [1.87, 3.18, 3.25], [0.89, 2.77, 5.71], [1.44, 3.25, 9.06], [4.81, 4.45, 6.39], [7.45, 6.39, 2.96], [2.52, 0.31, 5.03], [7.99, 5.64, 7.57], [6.31, 2.09, 7.89], [1.66, 0.52, 10.12], [8.57, 8.9, 6.84], [4.31, 2.02, 4.83], [2.54, 6.63, 6.59]], "Hf": [[2.23, 5.64, 1.24], [9.03, 1.91, 10.44], [3.85, 10.39, 2.24], [3.58, 1.53, 7.81], [10.43, 7.46, 1.83], [9.84, 9.8, 9.41], [4.1, 5.44, 9.28], [0.78, 0.38, 1.93], [0.29, 9.25, 4.34], [9.63, 3.84, 2.7], [7.58, 7.58, 10.07], [9.85, 5.83, 5.34], [10.04, 4.94, 10.34], [9.18, 2.58, 7.52], [8.3, 0.7, 5.08], [8.19, 9.59, 1.85], [6.8, 4.51, 0.05], [7.31, 3.85, 5.17], [2.16, 8.4, 10.14], [6.47, 1.58, 2.34], [6.13, 10.71, 10.28], [5.1, 7.26, 1.18]], "N": [[9.21, 8.5, 0.27], [10.34, 3.24, 9.23], [9.0, 4.4, 6.62], [8.44, 5.14, 3.88], [4.07, 0.46, 6.0], [2.34, 10.08, 0.71], [8.41, 5.73, 9.39], [7.4, 2.11, 6.37], [6.25, 8.9, 0.48], [5.06, 3.75, 4.64], [2.08, 10.35, 3.41], [6.86, 6.2, 1.23], [7.67, 0.68, 0.74], [3.49, 6.92, 10.65], [10.63, 0.64, 0.07], [8.35, 7.13, 6.36], [2.64, 1.99, 9.75], [4.75, 3.02, 7.51], [2.36, 2.19, 4.74], [1.3, 9.98, 8.94], [10.66, 5.36, 1.62], [8.72, 3.68, 0.78], [5.43, 0.43, 8.32], [4.88, 0.97, 0.76], [0.05, 7.31, 4.05], [10.16, 9.8, 2.57], [4.84, 1.05, 3.39], [6.4, 5.31, 6.57], [4.81, 3.98, 10.39]], "O": [[6.1, 3.54, 1.97], [4.55, 8.57, 2.8], [8.97, 0.74, 8.65], [3.65, 5.48, 7.22], [8.45, 7.78, 2.74], [5.85, 6.33, 9.54], [1.68, 2.8, 7.34], [0.5, 2.38, 2.4], [2.26, 7.77, 7.89], [7.89, 8.94, 8.62], [1.89, 4.75, 9.95], [0.09, 3.88, 4.51], [6.12, 6.85, 4.12], [2.1, 4.93, 3.3], [8.11, 2.41, 3.7], [1.51, 9.87, 5.94], [7.42, 2.79, 9.11], [0.74, 7.18, 10.66], [7.22, 10.1, 6.26], [3.22, 3.23, 1.92], [5.32, 8.36, 6.0], [9.46, 9.79, 5.42], [1.13, 5.91, 5.9], [7.42, 10.66, 3.4], [10.2, 8.75, 7.65], [10.15, 1.71, 5.97], [1.82, 7.3, 2.29], [4.2, 5.76, 2.27], [3.11, 7.19, 4.95]]}}, "density": {"method": "The volume that VASP's r²SCAN+rVV10 gave after the learned potential's quench.", "known_error": "It was 4% from the measured density (root mean square) in 45 oxide glasses and dense films.", "g_per_cm3": 7.16}, "thermal_conductivity": {"method": "Calculated by the harmonic theory of Allen and Feldman, in r²SCAN+rVV10 without spin, by our plane-wave PAW DFT code. That relaxed the cell's atoms again at its volume, to 0.003 eV/Å, and found its force constants by perturbation theory, at 500 eV and Γ. They were interpolated to 4×4×4 wavevectors, with the long-ranged forces of the Born charges. A mode's diffusivity sums its couplings to the others by the heat flux, and we gave that sum's delta function a Gaussian's standard deviation of 1.3 meV, which is four spacings of the lower half of the modes. The modes have Bose–Einstein statistics, and the structure is frozen at every temperature. Anharmonicity, the long free paths of sound waves, any electrons' heat and a film's interfaces are left out.", "known_error": "It usually reads low, and it failed its check on films. For about 55 bulk oxide glasses at room temperature, it gave a median 0.8 of the measured value, and 0.65 to 1.1 for eight in ten. About a quarter of those were measured as diffusivities, which we multiplied by our own heat capacities. For 19 oxide and nitride films the median was 0.8 too, but that range was 0.5 to 1.6, and it predicted the changes between one laboratory's films no better than assuming none. In–Zn and In–Ga–Zn oxides read 0.45 to 0.75, and no oxide of Hf or Zr could be checked. Other temperatures are nearly unchecked, and the cold values can be much lower still, as Si₃N₄'s was at 100 K.", "at_300_k_w_per_m_k": 0.787, "along_x_y_and_z_at_300_k_w_per_m_k": [0.777, 0.829, 0.756], "by_temperature_w_per_m_k": {"100 K": 0.34, "150 K": 0.494, "200 K": 0.619, "250 K": 0.715, "300 K": 0.787, "400 K": 0.882, "500 K": 0.936, "600 K": 0.97}}, "dielectric_response": {"method": "Perturbation theory in r²SCAN+rVV10 by our DFT code, on a shifted 2×2×2 mesh, with the ions' part from the harmonic modes at Γ. One soft mode can dominate that part in a cell.", "known_error": "These weren't themselves checked against measurements. In 356 oxide cells both constants were a median 2% above those of a method in VASP, whose static constant erred by about 25% against measured oxides. That one was 1.6 to 1.8 times too high for five of nine films with much La or Zr, and only 0.4 to 0.6 of the four highest measured constants, those of Nb₂O₅, SrTa₂O₆, LaLuO₃ and a bismuth borate.", "electronic_dielectric_constant": 4.82, "static_dielectric_constant": 18.1, "mean_born_charges_e": {"Al": 2.81, "Hf": 4.49, "N": -2.91, "O": -2.35}}, "run_times": ["r²SCAN+rVV10 relaxation, perturbation theory with a field and Allen–Feldman sums in our DFT code (99 atoms): 596 s on 16 vCPUs (AMD EPYC)."]}